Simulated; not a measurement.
{"formula": "MgIn2Ga6", "space_group": "P6/mmm", "property": "optical response and colour of a metal", "method": {"name": "r²SCAN", "program": "dft", "known_error": "In our tests on 21 metals, its reflectance near 633 nm missed the measured one by 4 percentage points in the median, but by 19 to 28 in copper, TiN and AuAl₂, and in an earlier test by 38 in VN."}, "notes": ["The spectrum is that of independent particles, without local fields or spin–orbit coupling. The free electrons' damping isn't calculated, but taken as 0.1 eV. The transitions between bands are smeared by 0.1 eV, and their lifetimes, which would smooth peaks and dips, are left out.", "A reflectance is a flat surface's at normal incidence, and the colour is that of its mirror reflection in daylight. They and ε are means over polarisations. The film is free-standing and has that mean ε, and the sunlight is AM1.5G. The sphere is far smaller than the wavelength, and a value for a range is a mean over photon energy.", "The lowest plasmon is taken as the first energy at which ε₁ rises through zero with an ε₂ under 2, or under 5 if that zero is sharp. The strongest peak of energy loss can lie far higher. Over 8 eV ε₁ often grazes zero, so the plasmon can be many eV wide, and another zero could have counted. Its energy hasn't been tested against measurement."], "structure": {"cell": {"a": 8.57, "c": 2.907}, "sites": [["Mg", "1a", 0, 0, 0], ["In", "2d", "1/3", "2/3", 0.5], ["Ga", "6k", 0.3171, 0, 0.5]], "relaxed_in": "r²SCAN", "starting_structure": "a calculated one from the Alexandria database"}, "values": {"unscreened_plasma_energy_of_free_electrons_eV": 8.9, "least_unscreened_plasma_energy_over_polarisations_eV": 8.69, "polarisation_of_plasmon_and_onset": "none, as they are those of the mean ε", "lowest_plasmon_eV": 12.82, "interband_onset_eV": null, "reflectance_percent": {"450 nm": 90, "550 nm": 90, "633 nm": 90, "650 nm": 90}, "permittivity_at_633_nm": {"ε1": -42, "ε2": 15}, "interband_ε2": {"0.5 eV": 232, "0.75 eV": 115, "1 eV": 61, "1.25 eV": 30, "1.5 eV": 21, "2 eV": 13, "3 eV": 4.2, "5 eV": 1.5}, "plasmonic_quality_−ε1/ε2_at_633_nm": 2.8, "colour_CIELAB": {"L*": 96, "a*": 0, "b*": 0, "C*": 0}, "sunlight_absorbed_by_an_opaque_piece_percent": 8, "daylight_through_a_10_nm_film_percent": 14, "width_of_hyperbolic_range_eV": 0.0, "absorption_of_a_small_sphere_in_water_um2_per_um3": {"400 to 700 nm": 3.6, "700 to 1350 nm": 0.68}, "mean_interband_ε2_from_800_to_2500_nm": 77}, "ground_state": {"method": "r²SCAN", "program": "dft", "energy_above_hull_meV_per_atom": 136, "magnetic_order": "none"}, "notes_on_the_results": {"notes": ["The free electrons' plasma energy is 8.90 eV (8.7 across c and 9.3 along c). With the transitions between bands, the lowest plasmon lies at 12.82 eV, where the mean ε₁ rises through zero and ε₂, with the free electrons' part, is 0.13.", "The mean ε₂ of the transitions between bands is already over 1 at 0.3 eV, the lowest energy that is looked at, so no onset is given. A clear window, in which it stays under 1 just above the plasmon, is looked for only where the plasmon lies under 5 eV.", "At 633 nm, depending on the polarisation, it reflects 92% across c and 86% along c, a contrast of 6 points.", "The absorption of a small sphere of it in water has no strong, clear peak between 0.5 and 5 eV, but rises to 89 μm² per μm³ by 5 eV. The sphere's plasmon needs ε₁ near −3.5 and a small ε₂."]}, "run_times": {"this_property": ["r²SCAN single point with independent-particle optics (9 atoms, 375 k-points, 113 bands, k·p interpolation between the k-points): 2.5 min on 4 vCPUs (Intel Xeon)."]}}